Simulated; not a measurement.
{"formula": "C36H34N2NiO6", "space_group": "P-1", "property": "Bader charges", "method": {"name": "r²SCAN+rVV10, with Bader's analysis of the density", "program": "our DFT code", "known_error": "In our tests on over 100 crystals, our DFT code's and VASP's mean charges of an element differed by 0.01 e in the median, and by about 0.3 e at most, in perchlorates, where our DFT code's match a calculation with all the electrons."}, "notes": ["Sites are numbered by element in the order of the structure's list, and are given only where an element's atoms differ by 0.05 e or more.", "A Bader charge is not an oxidation state: in a salt it's usually smaller, and in an alloy it also counts how the atoms share the space.", "Our own script averages the atoms' charges, and gives any maximum of the density on a bond between two like atoms of a non-metal or metalloid to those atoms.", "The remaining notes are on the crystal's structure and ground state.", "Without a U, the gap in r²SCAN+rVV10 of a compound with moments on an open d shell can be several times too narrow.", "r²SCAN+rVV10 can choose the wrong magnetic order, or give one to a crystal that really has none."], "caution": "The crystal's structure or ground state is in some doubt; see the notes after the results.", "values": {"mean_charges_e": {"N": -1.32, "H": 0.06, "Ni": 1.32, "C": 0.18, "O": -1.24}, "charges_of_unlike_sites_e": {"H1": 0.05, "H2": 0.05, "H3": 0.07, "H4": 0.09, "H5": 0.04, "H6": 0.05, "H7": 0.08, "H8": 0.04, "H9": 0.05, "H10": 0.06, "H11": 0.04, "H12": 0.1, "H13": 0.05, "H14": 0.06, "H15": 0.13, "H16": 0.09, "H17": 0.03, "C1": -0.04, "C2": -0.04, "C3": -0.05, "C4": -0.02, "C5": 1.66, "C6": -0.05, "C7": -0.03, "C8": -0.04, "C9": 0.33, "C10": 1.47, "C11": -0.03, "C12": -0.04, "C13": -0.02, "C14": -0.05, "C15": 0.32, "C16": -0.03, "C17": -0.03, "C18": -0.04}, "mean_basin_volumes_Å3": {"N": 11.3, "H": 6.5, "Ni": 9.9, "C": 10.3, "O": 15.7}}, "structure": {"cell": {"a": 6.087, "b": 7.267, "c": 17.142, "alpha": 98.08, "beta": 96.13, "gamma": 95.54}, "sites": [["N", "2i", 0.3899, 0.3959, 0.9136], ["H", "2i", 0.0294, 0.9046, 0.2555], ["H", "2i", 0.023, 0.7043, 0.5196], ["H", "2i", 0.0323, 0.3516, 0.2348], ["H", "2i", 0.1448, 0.5638, 0.9467], ["H", "2i", 0.2006, 0.5584, 0.8469], ["H", "2i", 0.1867, 0.7262, 0.679], ["H", "2i", 0.2293, 0.5428, 0.3583], ["H", "2i", 0.2788, 0.317, 0.7201], ["H", "2i", 0.2819, 0.4866, 0.0854], ["H", "2i", 0.3359, 0.0281, 0.3629], ["H", "2i", 0.3269, 0.9274, 0.4959], ["H", "2i", 0.3253, 0.7349, 0.1047], ["H", "2i", 0.3245, 0.3332, 0.4634], ["H", "2i", 0.393, 0.6863, 0.9244], ["H", "2i", 0.395, 0.1307, 0.9402], ["H", "2i", 0.3819, 0.9116, 0.8037], ["H", "2i", 0.4124, 0.6003, 0.1794], ["Ni", "1a", 0, 0, 0], ["C", "2i", 0.028, 0.8612, 0.3136], ["C", "2i", 0.0213, 0.7497, 0.462], ["C", "2i", 0.1453, 0.2644, 0.6728], ["C", "2i", 0.1532, 0.3219, 0.5981], ["C", "2i", 0.1931, 0.1159, 0.1302], ["C", "2i", 0.1995, 0.9316, 0.374], ["C", "2i", 0.1946, 0.8748, 0.4482], ["C", "2i", 0.2022, 0.3338, 0.2551], ["C", "2i", 0.2749, 0.5604, 0.9079], ["C", "2i", 0.2955, 0.2487, 0.9402], ["C", "2i", 0.3112, 0.2083, 0.2081], ["C", "2i", 0.3124, 0.4405, 0.3238], ["C", "2i", 0.3425, 0.4487, 0.5835], ["C", "2i", 0.3581, 0.7087, 0.698], ["C", "2i", 0.395, 0.6073, 0.1158], ["C", "2i", 0.4111, 0.44, 0.5102], ["C", "2i", 0.4644, 0.5767, 0.6526], ["C", "2i", 0.4685, 0.8151, 0.7673], ["O", "2i", 0.0117, 0.8683, 0.8861], ["O", "2i", 0.1082, 0.2434, 0.9643], ["O", "2i", 0.2968, 0.0293, 0.0788]], "relaxed_in": "r²SCAN+rVV10", "starting_structure": "a measured one from the Crystallography Open Database"}, "ground_state": {"method": "r²SCAN+rVV10", "program": "our DFT code", "energy_above_hull_meV_per_atom": 165, "magnetic_order": "ferromagnetic", "kind_of_order_is_decided_in_this_method": false}, "notes_on_the_results": {"notes": ["The basins leave out 3% of the cell, where the density is under 0.001 electrons per bohr³.", "The remaining notes are on the crystal's structure and ground state.", "The magnetic order is undecided, since the lowest states are too close to rank with confidence."]}, "run_times": {"this_property": ["Our DFT code, r²SCAN+rVV10 single point with Bader charges (79 atoms, 60 k-points, spin-polarised): 2.1 min on 16 vCPUs (AMD EPYC)."]}}